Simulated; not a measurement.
{"formula": "C16H22N2", "space_group": "P-1", "property": "refractive index and optical absorption", "method": {"name": "r²SCAN+rVV10 by independent particles, moved to HSE06's gap, without excitons, local fields, phonons or spin–orbit coupling", "program": "dft", "known_error": "In our tests on three crystals of molecules or rare-gas atoms the refractive index was 6 to 9% too high, partly because their relaxed cells are denser than the measured ones."}, "notes": ["Local fields, which are strong in a molecule or a molecular ion, would lower the index most along its bonds, and can halve the birefringence.", "The onsets rest on HSE06's gap, which is too narrow in such crystals, and leave out excitons, which lower a real edge and so take back much of that error, or reverse it. In our two tests, that gap lay 0.3 and 0.4 eV above the measured edge of absorption.", "Coordinates of k are in the reciprocal axes of the conventional cell.", "The remaining notes are on the crystal's structure and ground state.", "In a crystal of molecules, the gap in r²SCAN+rVV10 was typically 35 to 45% narrower than by G₀W₀ in our tests."], "structure": {"cell": {"a": 7.819, "b": 8.738, "c": 10.402, "alpha": 68.63, "beta": 75.64, "gamma": 80.46}, "sites": [["C", "2i", 0.0437, 0.2941, 0.3533], ["C", "2i", 0.0495, 0.7755, 0.8088], ["C", "2i", 0.0804, 0.31, 0.2078], ["C", "2i", 0.0749, 0.8071, 0.9345], ["C", "2i", 0.1473, 0.359, 0.4087], ["C", "2i", 0.1559, 0.8369, 0.6771], ["C", "2i", 0.2247, 0.3962, 0.1177], ["C", "2i", 0.2539, 0.8776, 0.9019], ["C", "2i", 0.2914, 0.4411, 0.3172], ["C", "2i", 0.2716, 0.3963, 0.7297], ["C", "2i", 0.2846, 0.0155, 0.7575], ["C", "2i", 0.304, 0.9414, 0.6412], ["C", "2i", 0.3292, 0.4598, 0.1732], ["C", "2i", 0.385, 0.2473, 0.8054], ["C", "2i", 0.3959, 0.9901, 0.2266], ["C", "2i", 0.4394, 0.1185, 0.7315], ["H", "2i", 0.0317, 0.1048, 0.0362], ["H", "2i", 0.0671, 0.6943, 0.0268], ["H", "2i", 0.1167, 0.3461, 0.5195], ["H", "2i", 0.1308, 0.9766, 0.2531], ["H", "2i", 0.1576, 0.8279, 0.4732], ["H", "2i", 0.1423, 0.3637, 0.7304], ["H", "2i", 0.1635, 0.1003, 0.7533], ["H", "2i", 0.2547, 0.4128, 0.0061], ["H", "2i", 0.2478, 0.8072, 0.241], ["H", "2i", 0.2464, 0.4918, 0.7782], ["H", "2i", 0.2611, 0.9227, 0.9856], ["H", "2i", 0.3034, 0.0397, 0.5392], ["H", "2i", 0.3143, 0.1886, 0.9136], ["H", "2i", 0.3367, 0.4524, 0.6194], ["H", "2i", 0.3762, 0.4908, 0.3578], ["H", "2i", 0.3601, 0.7783, 0.9017], ["H", "2i", 0.3705, 0.0911, 0.2689], ["H", "2i", 0.4421, 0.5253, 0.1042], ["H", "2i", 0.4192, 0.0477, 0.1112], ["H", "2i", 0.4318, 0.8678, 0.631], ["H", "2i", 0.4738, 0.1853, 0.6173], ["H", "2i", 0.5034, 0.2895, 0.8157], ["N", "2i", 0.1016, 0.7941, 0.5804], ["N", "2i", 0.2368, 0.898, 0.2826]], "relaxed_in": "r²SCAN+rVV10", "starting_structure": "a measured one from the Crystallography Open Database"}, "values": {"refractive_index_at_long_wavelengths": 1.75, "electronic_permittivity": 3.06, "refractive_index_at_589_nm": 1.79, "refractive_index_at_589_nm_by_polarisation": {"at 43° from b": 1.6, "at 7° from c": 1.82, "at 32° from a": 1.95}, "birefringence_at_long_wavelengths": 0.298, "birefringence_at_589_nm": 0.351, "abbe_number": 23, "onset_of_direct_absorption_at_1_per_μm_eV": 4.25, "onset_above_band_gap_eV": 0.1, "onset_of_direct_absorption_at_10_per_μm_eV": 4.28, "direct_absorption_at_589_nm_per_μm": 0, "efficiency_of_an_ideal_solar_cell_0.5_μm_thick_by_direct_absorption_percent": 0.0}, "ground_state": {"method": "r²SCAN+rVV10", "program": "dft", "energy_above_hull_meV_per_atom": 94, "magnetic_order": "none"}, "notes_on_the_results": {"notes": ["Every transition is moved up by 0.72 eV, which makes the least direct gap 4.25 eV, as in HSE06. The band gap in HSE06 is 4.15 eV, and without phonons nothing is absorbed between the two.", "The transition across r²SCAN+rVV10's least direct gap, at the zone-boundary point k = (0.5, 0, 0.5), is forbidden or nearly so: its Kane energy 2|p|²/m is under 0.01 eV. The first transition at that point whose mean Kane energy is 1 eV or more lies 0.21 eV higher. But absorption is strong just above that gap, so the transition across the least direct gap doesn't describe the edge.", "Some polarisation reaches 1 per μm at 4.25 eV, and at 5.61 eV all of them do, a spread of 1.36 eV. The first polarisation lies at 53° from a and the last at 32° from b, 84° apart. In between, the strongest absorption falls back to 0.00 per μm, at 4.79 eV.", "Up to 11 eV, the mean ε₂, smoothed by 0.1 eV, has peaks of 2.3 at 4.4 eV, 4.7 at 5.1 eV, 1.9 at 5.9 eV and 0.95 at 7.2 eV.", "The remaining notes are on the crystal's structure and ground state.", "Its volume ends 7% smaller than in the measured structure from which it began. The calculation leaves out thermal and zero-point expansion."]}, "run_times": {"this_property": ["HSE06 single point with band energies (80 atoms, 12 k-points, bands at 7 k-points): 30 s on 32 vCPUs (AMD EPYC).", "r²SCAN+rVV10 single point with independent-particle optics (80 atoms, 36 k-points, 267 bands, k·p interpolation between the k-points): 49 s on 16 vCPUs (AMD EPYC).", "r²SCAN+rVV10 single point with independent-particle optics (80 atoms, 36 k-points, 1 k-point for the optics, 113 empty bands): 40 s on 16 vCPUs (AMD EPYC).", "Together these used 40 vCPU-minutes."]}}